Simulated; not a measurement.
{"formula": "Co2NiZnC", "space_group": "P4/mmm", "property": "electric field gradients and quadrupole couplings", "method": {"name": "r²SCAN", "program": "our DFT code", "known_error": "In our tests on 74 crystals, none a known magnet or with a U, 83 quadrupole couplings lay typically 10% from the measured ones, but small ones can be far off, and in four salts with nearly degenerate d orbitals Fe's Mössbauer splittings were mostly 1.6 to 3 times too large."}, "notes": ["The gradients are for atoms at rest. Vzz is the tensor's principal value of largest size. A coupling is the size of eQVzz/h, for the isotope's tabulated quadrupole moment Q (Stone, IAEA, INDC(NDS)-0833, 2021).", "The gradient at Ni is less sure than the known error says. In our repeats of gradients over 0.3 × 10²¹ V/m² that passed our other checks, our DFT code's and VASP's sizes differed by over a quarter at 17 of 48 sites of Ni and 12 of 44 of Ir, against 4% of all others.", "The gradients are those of the magnetic state, whose order, uneven filling of the orbitals or slight distortion can give a site a gradient or an asymmetry that the structure's symmetry forbids. Where it makes a site's atoms differ, the largest is given. An NQR line leaves out the hyperfine field of that order, which would split it.", "The remaining notes are on the crystal's structure and ground state.", "r²SCAN puts the magnetic metals Cr, Fe and Co too low in energy beside many of their compounds, so one that has been made can seem unstable, most of all where that element is among its competing phases.", "r²SCAN can give a metal moments that are too large, or that the real one lacks, and can choose the wrong order."], "caution": "Some of these results are doubtful; see the notes after them.", "structure": {"cell": {"a": 3.743, "c": 3.739}, "sites": [["Co", "2e", 0, 0.5, 0.5], ["Ni", "1a", 0, 0, 0], ["Zn", "1c", 0.5, 0.5, 0], ["C", "1b", 0, 0, 0.5]], "relaxed_in": "r²SCAN", "starting_structure": "a calculated one from the Alexandria database"}, "values": {"sites": {"Co": {"Vzz_1e21_V_per_m2": -6.09, "asymmetry": 0.17, "Vzz_axis": "at right angles to c (towards a neighbouring C)", "isotope": "59Co", "quadrupole_coupling_size_MHz": 61.8, "highest_NQR_line_MHz": 13.2}, "Ni": {"Vzz_1e21_V_per_m2": 1.63, "asymmetry": 0.0, "isotope": "61Ni", "quadrupole_coupling_size_MHz": 6.39, "highest_NQR_line_MHz": 3.2}, "Zn": {"Vzz_1e21_V_per_m2": -1.18, "asymmetry": 0.0, "isotope": "67Zn", "quadrupole_coupling_size_MHz": 3.48, "highest_NQR_line_MHz": 1.04}, "C": {"Vzz_1e21_V_per_m2": -0.04, "asymmetry": 0.0}}}, "ground_state": {"method": "r²SCAN", "program": "our DFT code", "energy_above_hull_meV_per_atom": 136, "magnetic_order": "antiferromagnetic"}, "notes_on_the_results": {"notes": ["By Löwdin's projections, Co's d orbitals hold 7.84 electrons, and dxy + dx²−y² − (dxz + dyz)/2 − dz² is +0.23, with z along the axis of Vzz. These counts move charge from anions to cations, so they compare only between sites with like neighbours, and to about 0.03 electron. A positive imbalance makes Vzz more positive, but uneven p orbitals, which aren't counted, often outweigh it.", "At Ni, Zn and C, a coarser mesh of k-points may change the gradient by up to a quarter, or by 0.04 × 10²¹ V/m² where it is small."]}, "run_times": {"this_property": ["Our DFT code, r²SCAN single point with electric field gradients, 2 runs (5 atoms, spin-polarised): 47 s (3,528 k-points) and 79 s (7,260 k-points) on 16 vCPUs.", "Our DFT code, r²SCAN single point (5 atoms, 1,694 k-points, spin-polarised): 40 s on 4 vCPUs (AMD EPYC).", "Together these used 36 vCPU-minutes."]}}